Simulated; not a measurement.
{"formula": "W2O3(PO4)2", "space_group": "Pnma", "property": "point defect", "of": {"defect": "F on O's site", "site": ["O", "4c", 0.4881, 0.25, 0.1097]}, "method": {"name": "DD-RSH-CAM supercell at one k-point, with the atoms held where r²SCAN left them after a search in PBEsol, and corrected for its size", "program": "VASP 6.6.1, with our DFT code for the band gap and the permittivities, and pydefect 0.10.1 for the correction", "known_error": "Seventeen donors' levels were 0.19 eV from measured ones on average, but the six deeper than 0.1 eV were 0.4 off and the worst 1.7."}, "notes": ["VASP then ran DD-RSH-CAM on three of the defect's structures and on the perfect cell, with the atoms held. Those are the states that were stable in r²SCAN or might become so, and the hybrid hasn't tested any other charge. The valence-band top is the perfect cell's highest level, moved by r²SCAN's step from its k-point to the true top, and the gap of 5.7 eV is DD-RSH-CAM's by our DFT code. These values leave out spin–orbit coupling, which hardly changes the ground state's gap. DD-RSH-CAM's share of exact exchange falls from 100% at short range to 28% at long range, which is the inverse of the crystal's electronic permittivity, and is half way between at 0.4 Å. Where a band edge is made of d levels whose shell isn't full, DD-RSH-CAM's gap can be far too wide: by 1 to 3 eV in the monoxides from MnO to NiO (Liu et al., 2020, J. Phys.: Condens. Matter 32, 015502). In our tests it is 0.7 eV too wide in TiO₂, whose shell is empty, and in LiCoO₂, whose cobalt has no moment, it is 6.5 eV where HSE06 gives 4.2.", "Only the nearest neighbours are listed, so longer bonds may be left out.", "The remaining notes are on the crystal's structure and ground state.", "The gap in r²SCAN is typically 20 to 30% too narrow, by our tests."], "caution": "Some of these results are doubtful; see the notes after them.", "values": {"host_band_gap_eV": 5.74, "stable_charges": [1, 0], "further_charges_may_be_stable": true, "transition_levels": [{"charges": "+1/0", "above_valence_band_eV": 4.09, "below_conduction_band_eV": 1.65}]}, "structure": {"cell": {"a": 15.841, "b": 6.256, "c": 8.019}, "sites": [["W", "4c", 0.0606, 0.25, 0.2356], ["W", "4c", 0.1975, 0.25, 0.597], ["P", "4c", 0.2449, 0.25, 0.003], ["P", "4c", 0.4153, 0.25, 0.5915], ["O", "4c", 0.1043, 0.25, 0.6985], ["O", "4c", 0.1525, 0.25, 0.0399], ["O", "4c", 0.157, 0.25, 0.376], ["O", "4c", 0.2617, 0.25, 0.8148], ["O", "4c", 0.3278, 0.25, 0.5176], ["O", "4c", 0.4813, 0.25, 0.453], ["O", "4c", 0.4881, 0.25, 0.1097], ["O", "8d", 0.0683, 0.5556, 0.206], ["O", "8d", 0.2095, 0.556, 0.5818]], "relaxed_in": "r²SCAN", "starting_structure": "a calculated one from the Materials Project"}, "ground_state": {"method": "r²SCAN", "program": "our DFT code", "energy_above_hull_meV_per_atom": 0, "magnetic_order": "none"}, "notes_on_the_results": {"notes": ["Charges from +1 to −1 were calculated, in a supercell of 120 atoms whose images lie 10.2 Å apart. There, at one mean-value k-point, away from Γ, VASP relaxed eleven defect structures with PBEsol, and then, with r²SCAN, the best at each charge that the defect held. A relaxation stops, often at its first step in the second functional, once it is predicted to gain under 4 meV more in the first or 8 meV in the second, and that gain is counted. One that runs out of steps may have up to 50 meV left. The size correction (after Kumagai and Oba) uses a static permittivity of 11.0 to 12.2 by axis. Of three sites it is on the one that is lowest at a charge of +1, by 0.58 and 0.60 eV in PBEsol. Its other charges were started only there, and on another site its levels may differ. Of the nine sites that O has, only three were calculated.", "As the Fermi level rises through the gap, the defect's charge goes from +1 to 0. (+1/0) lies 4.09 eV above the valence-band top and 1.65 eV below the conduction-band bottom. No negative state was found to be stable in the gap (but no starting structure put a second electron into the first one's distortion).", "Counting from the valence-band top, the study from r²SCAN's energies, in HSE06's gap of 4.0 eV, has (+1/0) at 3.06 eV. That puts (+1/0) 0.90 eV below HSE06's conduction-band bottom. That study's energy at a charge of 0 isn't plain r²SCAN's, whose self-interaction tends to spread a carrier. The trapped electron's energy is taken from its orbital, as calculated in the same structure without that carrier.", "At a charge of +1, it has 1 W at 1.85 Å, where O had 1 W at 1.69 Å. At a charge of 0, with one unpaired electron and 56% of the atoms' spin on one W, it has 1 W at 1.84 Å, where O had 1 W at 1.69 Å.", "At a charge of 0, DD-RSH-CAM leaves a force of 1.3 eV/Å, net of any in the perfect cell, on an atom, so that state might gain up to some tenths of an eV by relaxing. With self-interaction taken out, the study in r²SCAN traps an electron 0.90 eV from the conduction-band bottom, at a charge of 0. Methods can differ by half an eV or more on such a carrier, even on one structure.", "At a charge of −1 the extra electrons spread widely from each of the search's usual starting structures that settled in PBEsol, whose conduction band lies too low. A DX centre isn't ruled out."]}, "run_times": {"this_property": ["Our DFT code, r²SCAN DFPT permittivity and Born charges with their ground state (60 atoms, 12 k-points, further k-points of its own for the field's response): 78 s on 16 vCPUs (AMD EPYC).", "Our DFT code, RPA@r²SCAN dielectric matrix at one q-point with its ground state (60 atoms, 2 k-points, 3,315 empty bands, 100 eV screening cutoff): 6.2 min on 16 vCPUs (AMD EPYC).", "Our DFT code, DD-RSH-CAM single point (60 atoms, 8 k-points): 3.9 min on 32 vCPUs (AMD EPYC).", "Our DFT code, DD-RSH-CAM's screened stand-in single point with band energies (60 atoms, 8 k-points, bands at 2 k-points): 4.7 min on 32 vCPUs (AMD EPYC).", "Our DFT code, r²SCAN single point (60 atoms, 12 k-points): 30 s on 4 vCPUs (AMD EPYC).", "Our DFT code, HSE06 single point with band energies (60 atoms, 8 k-points, bands at 2 k-points): 3.2 min on 32 vCPUs (AMD EPYC).", "Our DFT code, r²SCAN single point with band energies (60 atoms, 30 k-points, bands at 4 k-points): 20 s on 16 vCPUs (AMD EPYC).", "Our DFT code, r²SCAN DFPT Γ-point phonons, permittivity and Born charges with their ground state (60 atoms, 12 k-points, further k-points of its own for the field's response): 6.3 min on 16 vCPUs (AMD EPYC).", "pydefect, finite-size charge corrections, 15 runs: 2 to 7 s each on 4 vCPUs, summing to 48 s.", "Its runs, timed or not, include those on the perfect crystal, and the semilocal search for the defect's structures."]}}